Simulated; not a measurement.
{"formula": "ZrSn(PO4)2", "space_group": "C2/m", "property": "core-level shift in X-ray photoemission", "of": {"line": "Zr 3d", "reference": "zirconium, in space group 194"}, "method": {"name": "r²SCAN without spin–orbit coupling, with a core electron taken out of one atom in a supercell of 48 atoms, and the valence electrons relaxed (ΔSCF). Our own script subtracts the reference crystal's result", "program": "VASP 6.6.1, with our DFT code and pydefect 0.10.1 for a charged supercell's images", "known_error": "In our tests on 16 lines of oxides with a gap, 11 shifts were 0.4 to 1.5 eV above the measured ones, by 1.1 on average, and the others, which were Ti's and those of the narrow-gap Bi₂O₂Se, were up to 0.8 below them."}, "notes": ["The hole leaves the supercell charged. The screening part includes a correction of +0.68 eV for its periodic images, with the electrons' permittivity of 3.3 to 3.7 that our DFT code gives in r²SCAN.", "Counted from the valence band's top, as the known error's measurements of such crystals are too, a shift tells as much of that top as of the atom's charge. Counted from the Fermi level, as most spectra are, the line would lie higher by up to that top's real distance from the conduction band. The top is r²SCAN's, whose error differs between kinds of state, so a small shift between two crystals with unlike tops may be the functional's.", "A positive shift is a higher binding energy than the reference's. The initial-state part is from the level's depth in the ground state, and the screening part is positive where the hole is screened less well than in the reference. Satellites, vibrations and surfaces are left out.", "The level's depth is from the crystal's own cell, and the screening part from two runs of the supercell with the same settings, with the hole and without. There the hole's atom is a species of its own, and the others may have softer PAW files.", "The reference was calculated at its measured structure.", "The remaining notes are on the crystal's structure and ground state.", "The gap in r²SCAN is typically 20 to 30% too narrow, by our tests."], "values": {"binding_energy_from_the_valence_band_top_eV": 180.97, "binding_energy_shift_eV": 2.17, "initial_state_part_eV": -0.2, "screening_part_eV": 2.37, "counted_from": "the valence band's top", "reference_counted_from": "the Fermi level"}, "structure": {"cell": {"a": 8.357, "b": 5.371, "c": 7.499, "beta": 89.8}, "sites": [["Zr", "2a", 0, 0, 0], ["Sn", "2c", 0, 0, 0.5], ["P", "4i", 0.356, 0, 0.77], ["O", "4i", 0.2334, 0, 0.923], ["O", "4i", 0.2837, 0, 0.5866], ["O", "8j", 0.0373, 0.2647, 0.2038]], "relaxed_in": "r²SCAN", "starting_structure": "a calculated one from the Alexandria database"}, "ground_state": {"method": "r²SCAN", "program": "our DFT code", "energy_above_hull_meV_per_atom": 59, "magnetic_order": "none"}, "run_times": {"this_property": ["Our DFT code, r²SCAN DFPT permittivity and Born charges with their ground state (12 atoms, 48 k-points, further k-points of its own for the field's response): 15 s on 16 vCPUs (AMD EPYC).", "pydefect, image-charge correction: 1 s on 4 vCPUs (Intel Xeon).", "Its runs, timed or not, include those on its reference."]}}